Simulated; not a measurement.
{"formula": "Pb2As3O6Cl", "space_group": "Pnma", "property": "orbital make-up of the electronic states", "method": {"name": "r²SCAN+rVV10, with Löwdin's projections of the states", "program": "our DFT code", "known_error": "In our tests on 61 crystals, our DFT code and VASP agreed within 0.05 eV on a centre and 1 point on a share nine times in ten, but another choice of orbitals often changes a share by 10 to 60% of itself, and typically moves a centre by 0.1 eV, or by 0.3 for an early metal's d and 0.7 for a metal's p."}, "notes": ["Our DFT code projects the states on free atoms' orbitals, made orthogonal by Löwdin's method, and our own script averages over energy, so counts and shares are approximate.", "A shell's centre is the mean energy of the middle 80% of its filled states, over all its element's atoms, and its marks are the means around their 10% and 90% points. Its count includes its share of the bonds, so a formally empty shell has one too.", "What a shell has below the lowest energy that is counted, as in the 2s bands of N, O and F, is left out, so its count can be short.", "Energies are from the valence-band top, and states are counted down to −12 eV, or −17 for Pb 6s and As 4s. A shell may have gaps between its marks, so its centre is a mean and needn't be a level. Weight in a distant band can pull a mark far out, and the centre too.", "The shares of the highest filled and the lowest empty state are means over any states that are degenerate with them. Those within 0.3 eV can differ, since a flatter band nearby can outweigh that state.", "The rest of the states lies in shells that aren't named, such as most elements' outer s, or in no orbital, as between the atoms.", "These states are calculated without spin–orbit coupling, which would split Pb 6p.", "The remaining notes are on the crystal's structure and ground state.", "The gap in r²SCAN+rVV10 is typically 20 to 30% too narrow, by our tests.", "With spin–orbit coupling a gap in r²SCAN+rVV10 is usually too narrow, so it needn't be nearer the real one than the gap without."], "caution": "The crystal's structure or ground state is in some doubt; see the notes after the results.", "structure": {"cell": {"a": 19.363, "b": 5.364, "c": 8.104}, "sites": [["Pb", "4c", 0.0583, 0.25, 0.1083], ["Pb", "4c", 0.358, 0.25, 0.3295], ["As", "4c", 0.0425, 0.25, 0.6769], ["As", "4c", 0.1794, 0.25, 0.4573], ["As", "4c", 0.3317, 0.25, 0.7527], ["O", "4c", 0.138, 0.25, 0.6526], ["O", "4c", 0.3952, 0.25, 0.6], ["O", "8d", 0.0448, 0.0081, 0.8233], ["O", "8d", 0.127, 0.0018, 0.3724], ["Cl", "4c", 0.2147, 0.25, 0.0431]], "relaxed_in": "r²SCAN+rVV10", "starting_structure": "a measured one from the Crystallography Open Database"}, "values": {"filled_shells": {"Pb 6s": {"electrons_per_atom": 1.9, "centre_eV": -5.51, "lower_mark_eV": -7.7, "upper_mark_eV": -0.8}, "Pb 6p": {"electrons_per_atom": 1.0, "centre_eV": -3.08, "lower_mark_eV": -5.5, "upper_mark_eV": -1.1}, "As 4s": {"electrons_per_atom": 1.4, "centre_eV": -7.16, "lower_mark_eV": -10.9, "upper_mark_eV": -0.7}, "As 4p": {"electrons_per_atom": 1.7, "centre_eV": -3.93, "lower_mark_eV": -6.6, "upper_mark_eV": -0.8}, "O 2p": {"electrons_per_atom": 4.9, "centre_eV": -3.33, "lower_mark_eV": -7.4, "upper_mark_eV": -1.0}, "Cl 3p": {"electrons_per_atom": 5.6, "centre_eV": -1.59, "lower_mark_eV": -3.1, "upper_mark_eV": -0.6}}, "shares_within_0.3_eV_of_the_valence_band_top_percent": {"O 2p": 47, "Cl 3p": 15, "As 4s": 13, "As 4p": 12, "Pb 6s": 8, "Pb 6p": 2, "the rest": 2}, "shares_within_0.3_eV_of_the_conduction_band_bottom_percent": {"Pb 6p": 43, "As 4p": 28, "O 2p": 9, "As 4s": 2, "Cl 3p": 1, "Pb 6s": 1, "the rest": 16}, "shares_of_the_highest_filled_state_percent": {"O 2p": 45, "Cl 3p": 19, "As 4s": 15, "As 4p": 11, "Pb 6s": 6, "Pb 6p": 2, "the rest": 2}, "shares_of_the_lowest_empty_state_percent": {"Pb 6p": 41, "As 4p": 32, "O 2p": 6, "As 4s": 3, "Cl 3p": 1, "Pb 6s": 1, "the rest": 15}}, "ground_state": {"method": "r²SCAN+rVV10", "program": "our DFT code", "energy_above_hull_meV_per_atom": 0, "magnetic_order": "none"}, "notes_on_the_results": {"notes": ["The remaining notes are on the crystal's structure and ground state.", "The ground state's band edges weren't searched for again with spin–orbit coupling, so its gap with that may be too wide."]}, "run_times": {"this_property": ["Our DFT code, r²SCAN+rVV10 single point with density of states (48 atoms, 45 k-points, 231-point k-mesh for the density of states): 4.5 min on 16 vCPUs (AMD EPYC)."]}}